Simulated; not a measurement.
{"formula": "Ba4Hf3S10", "space_group": "I4/mmm", "property": "refractive index and optical absorption", "method": {"name": "r²SCAN+rVV10 by independent particles, moved to HSE06's gap, without excitons, local fields, phonons or spin–orbit coupling", "program": "dft", "known_error": "In our tests on 54 crystals with direct gaps over 1.2 eV, it missed the refractive index measured below the gap by 3% on average, while Abbe numbers were about a quarter too high, and absorption near the edge was often only half the measured."}, "notes": ["The onsets share the error of HSE06's gap. In our tests on 150 semiconductors to which it gave 1 to 4 eV, HSE06 missed the measured gap by 0.3 eV on average, and was up to about 1 eV too narrow in ionic ones."], "caution": "Some of these results are doubtful; see the notes after them.", "values": {"refractive_index_at_long_wavelengths": 2.61, "electronic_permittivity": 6.84, "refractive_index_at_589_nm": 2.96, "refractive_index_at_589_nm_by_polarisation": {"across c": 2.97, "along c": 2.93}, "birefringence_at_long_wavelengths": 0.013, "birefringence_at_589_nm": 0.041, "abbe_number": null, "onset_of_direct_absorption_at_1_per_μm_eV": 2.06, "onset_above_band_gap_eV": 0.62, "onset_of_direct_absorption_at_10_per_μm_eV": 2.62, "direct_absorption_at_589_nm_per_μm": 1.0, "efficiency_of_an_ideal_solar_cell_0.5_μm_thick_by_direct_absorption_percent": 15.9}, "structure": {"cell": {"a": 4.962, "c": 35.461}, "sites": [["Ba", "4e", 0, 0, 0.2999], ["Ba", "4e", 0, 0, 0.4322], ["Hf", "2a", 0, 0, 0], ["Hf", "4e", 0, 0, 0.1425], ["S", "4c", 0, 0.5, 0], ["S", "4e", 0, 0, 0.0703], ["S", "4e", 0, 0, 0.2125], ["S", "8g", 0, 0.5, 0.1388]], "relaxed_in": "r²SCAN+rVV10", "starting_structure": "a calculated one from the Materials Project"}, "ground_state": {"method": "r²SCAN+rVV10", "program": "dft", "energy_above_hull_meV_per_atom": 10, "magnetic_order": "none"}, "notes_on_the_results": {"notes": ["Every transition is moved up by 0.49 eV, which makes the least direct gap 1.80 eV, as in HSE06. The band gap in HSE06 is 1.44 eV, and without phonons nothing is absorbed between the two.", "The transition across r²SCAN+rVV10's least direct gap, at Γ, is weak: its Kane energy 2|p|²/m is 0.35 eV, as a mean over polarisations (0.53 across c and 0.00 along c). Several states lie at each end, and the Kane energy is summed over those at one end. The first transition at that point whose mean Kane energy is 1 eV or more lies 0.42 eV higher.", "Some polarisation reaches 1 per μm at 1.83 eV, and at 2.35 eV all of them do, a spread of 0.51 eV. By axis, it is first reached at 1.83 eV across c and 2.35 eV along c.", "Up to 9 eV, the mean ε₂, smoothed, has peaks of 8.5 at 4.3 eV, 6.2 at 7.0 eV and 6.2 at 7.6 eV.", "Light of 589 nm lies above the direct gap, so the index there is the real part of a complex one, which we haven't tested and which can change fast with the wavelength. The mean index rises by 0.3598 from 656 to 486 nm, for an Abbe number of 5.5, which doesn't count, since the crystal absorbs at or near those wavelengths.", "Sunlight (AM1.5G) offers 31.2 mA/cm² above the band gap of 1.44 eV, of which a film 500 nm thick on a mirror, with no reflection at its front, absorbs 15.3. With only the radiative loss of a perfect absorber with that gap, a film's efficiency would be 15.9%. That counts only direct absorption. With so indirect a gap a real film also absorbs with a phonon's help, as silicon does, and could be far more efficient.", "Spin–orbit coupling, which is left out, narrows the least direct gap by 0.10 eV, and may move the onsets by as much.", "The remaining notes are on the crystal's structure and ground state.", "At its size, the gap in r²SCAN+rVV10 is typically 20 to 40% too narrow, by our tests, and can be under half the real one."]}, "run_times": {"this_property": ["HSE06 single point with band energies, 2 runs (17 atoms, 49 k-points, bands at 1 k-point): 2.6 to 4.2 min each on 16 vCPUs (Intel Xeon).", "r²SCAN+rVV10 single point with independent-particle optics, 2 runs (17 atoms, 81 k-points): 54 s (1 k-point for the optics, 61 empty bands) and 18 min (114 empty bands) on 4 vCPUs (Intel Xeon).", "Together these used 3.1 vCPU-hours."]}}